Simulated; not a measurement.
{"formula": "C6H9F6NdO9", "space_group": "P-1", "property": "effective masses", "method": {"name": "r²SCAN+rVV10 without spin–orbit coupling or phonons, as the bare bands' conductivity masses, averaged over each edge's carriers at 300 K", "program": "Our DFT code and BoltzTraP2 26.3.1"}, "notes": ["A carrier's mass is the harmonic mean over directions.", "The distance to the next band is the least at one k-point, among the states within 0.1 eV of the edge.", "A density-of-states mass gives the effective density of states at 300 K, and can lie under the conductivity mass where a band isn't parabolic.", "Real 4f levels, which are left out, can lie within the gap, and then take the place of a band edge.", "Values are capped at 50 mₑ. A heavier mass is only rough, and the interpolation's noise can make it far too light.", "Coordinates of k are in the reciprocal axes of the conventional cell.", "The remaining notes are on the crystal's structure and ground state.", "Nd is calculated as trivalent, with its 4f electrons held in the core, so their moment and levels are left out. Its PAW file is pslibrary's, regenerated with an added f projector that was set by agreement with VASP.", "The gap in r²SCAN+rVV10 is usually too narrow, but the 4f levels that are left out, above all Pr's and Tb's, can really lie inside a wide gap, and make the real one narrower still."], "caution": "Some of these results are doubtful; see the notes after them.", "structure": {"cell": {"a": 8.286, "b": 9.267, "c": 9.291, "alpha": 66.4, "beta": 79.78, "gamma": 77.2}, "sites": [["Nd", "2i", 0.0251, 0.2421, 0.4548], ["H", "2i", 0.0648, 0.5119, 0.1396], ["H", "2i", 0.12, 0.5026, 0.8479], ["H", "2i", 0.2067, 0.1788, 0.7401], ["H", "2i", 0.0867, 0.3384, 0.7297], ["H", "2i", 0.2675, 0.382, 0.0553], ["H", "2i", 0.3125, 0.5542, 0.9606], ["H", "2i", 0.377, 0.9162, 0.1346], ["H", "2i", 0.4398, 0.5442, 0.666], ["H", "2i", 0.4409, 0.1626, 0.3631], ["C", "2i", 0.175, 0.0657, 0.2248], ["C", "2i", 0.2677, 0.0065, 0.0949], ["C", "2i", 0.287, 0.5073, 0.3883], ["C", "2i", 0.288, 0.887, 0.64], ["C", "2i", 0.4487, 0.8456, 0.7186], ["C", "2i", 0.4573, 0.5563, 0.3125], ["O", "2i", 0.0358, 0.5018, 0.7849], ["O", "2i", 0.1086, 0.2485, 0.6943], ["O", "2i", 0.0962, 0.9718, 0.3381], ["O", "2i", 0.1857, 0.2027, 0.2131], ["O", "2i", 0.193, 0.586, 0.4613], ["O", "2i", 0.2113, 0.7765, 0.6638], ["O", "2i", 0.2234, 0.4926, 0.9937], ["O", "2i", 0.2556, 0.0315, 0.5534], ["O", "2i", 0.258, 0.3924, 0.3646], ["F", "2i", 0.1642, 0.9447, 0.0457], ["F", "2i", 0.318, 0.1328, 0.9676], ["F", "2i", 0.4561, 0.7039, 0.846], ["F", "2i", 0.4471, 0.631, 0.1531], ["F", "2i", 0.4532, 0.9608, 0.774], ["F", "2i", 0.4923, 0.6653, 0.362]], "relaxed_in": "r²SCAN+rVV10", "starting_structure": "a measured one from the Crystallography Open Database"}, "values": {"electron_mass_mₑ": 3.0, "electron_masses_by_direction_mₑ": {"at 10° from a": 2.0, "at 9° from c": 2.4, "at 10° from the normal to the ac plane": 14}, "electron_density_of_states_mass_mₑ": 3.3, "effective_density_of_conduction_states_at_300_K_per_cm3": 1.5e+20, "conduction_bottom_at": "Γ", "distance_to_the_next_conduction_band_eV": 0.23, "hole_mass_mₑ": 23, "hole_masses_by_direction_mₑ": {"at 4° from the normal to the bc plane": 14, "at 2° from c": 24, "at 6° from the normal to the ac plane": "over 50"}, "hole_density_of_states_mass_mₑ": 13, "effective_density_of_valence_states_at_300_K_per_cm3": 1.2e+21, "valence_top_at": "zone-boundary point k = (0.5, 0.5, 0.5)", "distance_to_the_next_valence_band_eV": 0.0}, "ground_state": {"method": "r²SCAN+rVV10", "program": "our DFT code", "energy_above_hull_meV_per_atom": 231, "magnetic_order_without_4f_moments": "none"}, "notes_on_the_results": {"notes": ["Holes, whose edge lies at the zone-boundary point k = (0.5, 0.5, 0.5): 14.2 mₑ at 4° from the normal to the bc plane, 24.5 at 2° from c and 60 at 6° from the normal to the ac plane, with a harmonic mean of 23.4. Their density-of-states mass, with all bands and valleys, is 13.0 mₑ. At the edge's own wavevector, the next band lies 0.22 eV lower. Among the states within 0.1 eV of the edge, that vertical distance falls to zero.", "HSE06 puts the valence top at zone-boundary point k = (0.5, 0, 0.5), so the holes' masses may differ from these.", "The remaining notes are on the crystal's structure and ground state.", "Its volume ends 8% smaller than in the measured structure from which it began. The calculation leaves out thermal and zero-point expansion."], "on_the_method": {"known_error": "We have no test on bands as narrow as its electrons' and holes', whose masses depend strongly on the functional, and whose real carriers often hop as small polarons."}}, "run_times": {"this_property": ["Our DFT code, r²SCAN+rVV10 single point with band energies, 5 runs (62 atoms, 3×3×3 k-mesh): from 28 s (bands at 51 k-points) to 88 s (bands at 306 k-points) on 16 vCPUs (AMD EPYC), summing to 5.5 min.", "BoltzTraP2, band interpolation and Boltzmann transport (62 atoms, 12 bands, 484 irreducible k-points): 8 s on 4 vCPUs (AMD EPYC).", "Together these used 89 vCPU-minutes."]}}